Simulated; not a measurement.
{"formula": "Pd2PtZn3", "space_group": "P4/mmm", "property": "Bader charges", "method": {"name": "r²SCAN, with Bader's analysis of the density", "program": "our DFT code", "known_error": "In our tests on over 100 crystals, our DFT code's and VASP's mean charges of an element differed by 0.01 e in the median, and by about 0.3 e at most, in perchlorates, where our DFT code's match a calculation with all the electrons."}, "notes": ["Sites are numbered by element in the order of the structure's list, and are given only where an element's atoms differ by 0.05 e or more.", "A Bader charge is not an oxidation state: in a salt it's usually smaller, and in an alloy it also counts how the atoms share the space.", "Our own script averages the atoms' charges, and gives any maximum of the density on a bond between two like atoms of a non-metal or metalloid to those atoms.", "Electrons between the atoms, as in an electride, count as an atom's unless the density has a maximum there.", "The values leave out spin–orbit coupling."], "values": {"mean_charges_e": {"Pd": -0.46, "Pt": -0.69, "Zn": 0.54}, "charges_of_unlike_sites_e": {"Zn1": 0.48, "Zn2": 0.57}, "mean_basin_volumes_Å3": {"Pd": 16.6, "Pt": 18.4, "Zn": 10.8}}, "structure": {"cell": {"a": 2.877, "c": 10.149}, "sites": [["Pd", "2g", 0, 0, 0.3354], ["Pt", "1a", 0, 0, 0], ["Zn", "1d", 0.5, 0.5, 0.5], ["Zn", "2h", 0.5, 0.5, 0.1681]], "relaxed_in": "r²SCAN", "starting_structure": "a calculated one from the Alexandria database"}, "ground_state": {"method": "r²SCAN", "program": "our DFT code", "energy_above_hull_meV_per_atom": 6, "magnetic_order": "none"}, "run_times": {"this_property": ["Our DFT code, r²SCAN single point with Bader charges (6 atoms, 1,014 k-points): 17 s on 4 vCPUs (AMD EPYC)."]}}